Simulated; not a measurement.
{"formula": "Ca3Al3NbSi2O14", "space_group": "P321", "property": "Bader charges", "method": {"name": "r²SCAN, with Bader's analysis of the density", "program": "our DFT code", "known_error": "In our tests on over 100 crystals, our DFT code's and VASP's mean charges of an element differed by 0.01 e in the median, and by about 0.3 e at most, in perchlorates, where our DFT code's match a calculation with all the electrons."}, "notes": ["Sites are numbered by element in the order of the structure's list, and are given only where an element's atoms differ by 0.05 e or more.", "A Bader charge is not an oxidation state: in a salt it's usually smaller, and in an alloy it also counts how the atoms share the space.", "Our own script averages the atoms' charges, and gives any maximum of the density on a bond between two like atoms of a non-metal or metalloid to those atoms.", "The remaining notes are on the crystal's structure and ground state.", "In a wide-gap oxide of Ti, V, Nb, Ta, Mo or W, the gap in r²SCAN is typically 0 to 15% below the measured edge of absorption, by our tests."], "values": {"mean_charges_e": {"Ca": 1.66, "Al": 2.57, "Nb": 2.91, "Si": 3.31, "O": -1.59}, "charges_of_unlike_sites_e": {"O1": -1.64, "O2": -1.47, "O3": -1.69}, "mean_basin_volumes_Å3": {"Ca": 12.3, "Al": 3.5, "Nb": 8.7, "Si": 2.8, "O": 15.1}}, "structure": {"cell": {"a": 8.01, "c": 4.912}, "sites": [["Ca", "3e", 0.4232, 0, 0], ["Al", "3f", 0.7435, 0, 0.5], ["Nb", "1a", 0, 0, 0], ["Si", "2d", "1/3", "2/3", 0.4558], ["O", "2d", "1/3", "2/3", 0.7812], ["O", "6g", 0.0904, 0.2269, 0.7579], ["O", "6g", 0.155, 0.6835, 0.3197]], "relaxed_in": "r²SCAN", "starting_structure": "a calculated one from the Materials Cloud three-dimensional crystals database, as copied in the data set Massive Atomic Diversity"}, "ground_state": {"method": "r²SCAN", "program": "our DFT code", "energy_above_hull_meV_per_atom": 17, "magnetic_order": "none"}, "run_times": {"this_property": ["Our DFT code, r²SCAN single point with Bader charges (23 atoms, 180 k-points): 21 s on 4 vCPUs (AMD EPYC)."]}}